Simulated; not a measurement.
{"step": "Mo((CH3)3CN)2(CH3)Cl* → Mo((CH3)3CN)2Cl* + CH3*", "face": "Mo(110)", "about": "Part of a network of reactions for the thermal atomic layer deposition of Mo on itself. The slab was cut from the crystal at rev-vdW-DF2's lattice (a = 3.149 Å), and is 6.7 Å thick, with its lowest 50% of atoms held. In rev-vdW-DF2's tests of this slab with Cl, CO and an adatom, a finer k-mesh than the energies' moved an energy of adsorption by up to 0.03 eV (1.5%), a wider cell (where the site was the same) by 0.02 eV (0.8%), and more held layers by 0.02 eV (0.9%), where the percentages are of those energies' mean size. ", "method": "Plane-wave PAW DFT in our DFT code. rev-vdW-DF2 made the structures and vibrations, from starts that learned potentials proposed, and r²SCAN+rVV10, optB88-vdW and RPBE are single points on those structures. optB88-vdW is close kin to rev-vdW-DF2, so their agreement shows little, and RPBE has no dispersion, so it binds large fragments too weakly. A star marks what is adsorbed. Each fragment is alone in its cell on a clean face, where a film that grows is crowded and rough. Energies are electronic, with no zero-point energy unless they say so. The slab is Mo100, with its lowest 50 atoms held, in a cell of 1.75 nm² by 25 Å, with a dipole correction. Its k-mesh is 2×2 shifted for structures and 3×3 for energies, which are extrapolated from a Gaussian smearing of 0.2 eV. Each energy had a search for lower electronic states. rev-vdW-DF2's also tested for a magnet, and the other methods have spin only where it found one. Wavenumbers are with the slab held still, so by the reduced mass the stretch of a bond to one of its atoms is too low, by up to about half where that atom is much the lighter. Reactants and products are each at their lowest found, and apart, from runs that aren't among those timed here. Atoms count as bonded within 1.22 times the sum of their covalent radii plus 0.1 Å, and hollows of different stacking aren't told apart.", "search": "The learned potential PET-MAD began 18 scans and 40 guesses with the bonds half made, and refined the lowest, which it also tried at 24 other places. Another learned potential climbed from 32 copies of the lowest tops. DFT tried 3 of the lowest paths, and a lower one may exist. Moves between sites and conformers are taken to be faster than the step. One calculator jumped between all these structures, which is the likely cause of any warning on its trajectory's energy.", "known_errors": ["Against 15 barriers of small molecules on Ru, Rh, Ir and NiAl, derived from measurements (three are those of functionals that match molecular beams, one of them RPBE), the mean absolute error was 0.41 eV (46% of the mean size) in rev-vdW-DF2, 0.50 (55%) in r²SCAN+rVV10, 0.35 (39%) in optB88-vdW and 0.16 (18%) in RPBE. On average rev-vdW-DF2 put the 7 from the gas 0.56 eV (77%) too low, the 5 splittings on the surface 0.29 eV (31%) too low and the 3 recombinations 0.28 eV (22%) too high. In rev-vdW-DF2, 29 differences between them of over 0.2 eV (0.87 on average) were 58% off, and 86% had the right sign. So rev-vdW-DF2 missed our pass mark (0.2 eV and 25%, with differences under 50% off and 85% right in sign). RPBE met it. Trends between faces are barely tested. No measured case had a halogen, a precursor or a large ligand, or was on Mo or a silicide.", "In all 26 whole reactions that were checked against tabulated enthalpies (of metal halides, carbonyls and RuO₄), all four methods put the way from the gaseous precursor to the film too far uphill, by a mean 1.6 to 1.9 eV a molecule (47% to 57% of the mean size). Their spread doesn't show this error, and how it's shared among the steps is unknown.", "A random 162 steps were searched again on PET-MAD alone, about three times as hard and from another seed. In rev-vdW-DF2 its top was over 0.1 eV lower (about 14% of a typical barrier) in 24, and that much higher in 11. Only 10 of the lower ones were converged saddles that lead to the products, and those were at most 0.5 eV lower.", "As a test of the program alone, VASP made r²SCAN+rVV10 single points on the same structures for 1099 steps of smaller fragments without spin. Its barriers differed from our DFT code's by a mean 0.004 eV (0.6% of their mean size), and by at most 0.03."], "outcome": "The top is a saddle that was converged on DFT's forces, with a negative curvature along its mode. DFT relaxations from its two sides gave the structures before and after it. Those could stop at 0.05 eV/Å, so either may be a shelf and no true minimum.", "top_above_the_reactants_eV": {"rev-vdW-DF2": 0.18, "r²SCAN+rVV10": 0.21, "optB88-vdW": 0.17, "RPBE": 0.18, "range": "0.04 eV, 22% of their mean size (0.04 eV without RPBE)"}, "reaction_energy_eV": {"rev-vdW-DF2": -0.29, "r²SCAN+rVV10": -0.23, "optB88-vdW": -0.33, "RPBE": -0.72, "range": "0.49 eV, 125% of their mean size (0.10 eV without RPBE)", "signs": "agree"}, "rates": {"about": "By transition-state theory, at kT/h over the highest in free energy of the top and the two sides, with no tunnelling, diffusion or count of equivalent paths. Where two fragments meet, a constant is per site, and is to be multiplied by both coverages. The adsorbate's atoms vibrate harmonically on a rigid slab, with imaginary modes and those under 50 cm⁻¹ raised to that, which understates the entropy of what is loosely bound.", "°C": [200, 300, 400], "forward": {"rev-vdW-DF2_zero_point_change_to_the_top_eV": -0.03, "rev-vdW-DF2_prefactor_over_the_top_at_300_°C_per_s": "5.6e+12", "log10_rate_constant_per_s": {"rev-vdW-DF2": [11.0, 11.4, 11.6], "r²SCAN+rVV10": [10.7, 11.1, 11.4], "optB88-vdW": [11.2, 11.5, 11.7], "RPBE": [11.1, 11.4, 11.7], "range": [0.5, 0.4, 0.3], "range_without_RPBE": [0.5, 0.4, 0.3]}}, "backward": {"rev-vdW-DF2_zero_point_change_to_the_top_eV": -0.01, "rev-vdW-DF2_prefactor_over_the_top_at_300_°C_per_s": "2.6e+12", "log10_rate_constant_per_s": {"rev-vdW-DF2": [7.5, 8.3, 9.0], "r²SCAN+rVV10": [7.8, 8.6, 9.2], "optB88-vdW": [7.2, 8.1, 8.8], "RPBE": [3.0, 4.7, 5.8], "range": [4.8, 3.9, 3.4], "range_without_RPBE": [0.6, 0.5, 0.4]}}}, "in_rev-vdW-DF2": {"apart": {"Mo((CH3)3CN)2(CH3)Cl*": "Mo to 4 Mo; C to 2 Mo; H to 1 Mo; N to 3 Mo (×2); Cl to 2 Mo", "Mo((CH3)3CN)2Cl*": "Mo to 4 Mo; N to 1 Mo; N to 2 Mo; Cl to 2 Mo", "CH3*": "C to 3 Mo"}, "along_the_path": {"before": {"eV_against_the_top_on_the_structures_mesh": -0.2, "parting_Mo1–C2_Å": 2.47, "bonded": "Mo to 4 Mo; C to 2 Mo; H to 1 Mo; N to 3 Mo (×2); Cl to 2 Mo"}, "top": {"eV_against_the_top_on_the_structures_mesh": 0.0, "parting_Mo1–C2_Å": 3.05, "bonded": "Mo to 4 Mo; C to 2 Mo; H to 1 Mo; N to 3 Mo (×2); Cl to 2 Mo"}, "after": {"eV_against_the_top_on_the_structures_mesh": -1.44, "parting_Mo1–C2_Å": 4.9, "bonded": "Mo to 4 Mo; C to 3 Mo; N to 3 Mo (×2); Cl to 3 Mo"}}, "at_the_top": {"bonds_to_the_slab_Å": {"Mo1–Mo(s)": [2.48, 2.49, 2.85, 2.9], "C2–Mo(s)": [2.34, 2.4], "H5–Mo(s)": [2.04], "N19–Mo(s)": [2.06, 2.13, 2.14], "N33–Mo(s)": [2.13, 2.25, 2.33], "Cl34–Mo(s)": [2.57, 2.75]}, "own_bonds_Å": {"C2–H5": 1.15, "C6–C10": 1.53, "Mo1–C11": 2.65, "C10–C11": 1.54, "C10–C15": 1.53, "C10–N19": 1.49, "C20–C24": 1.53, "C24–C25": 1.53, "Mo1–C29": 2.69, "C24–C29": 1.54, "Mo1–N33": 2.17, "C24–N33": 1.53, "Mo1–Cl34": 2.75}, "bader_charge_e": -2.46, "bader_charges_e": {"Mo1": 0.58, "C2": -0.46, "C6": 0.01, "C10": 0.36, "C11": -0.06, "C15": 0.0, "N19": -1.21, "C20": -0.01, "C24": 0.31, "C25": -0.02, "C29": -0.05, "N33": -1.21, "Cl34": -0.62}, "work_function_eV": {"clean": 4.84, "with_it": 3.67}, "d_band_centre_of_the_bonded_atoms_when_clean_eV": -0.2, "largest_move_of_a_slab_atom_Å": 0.18, "wavenumbers_cm-1": "181i 56 66 71 82 88 111 115 124 134 146 181 189 198 206 212 216 220 231 237 263 264 274 282 293 310 349 368 372 374 378 386 471 484 488 505 507 538 555 687 740 773 818 877 878 892 903 911 918 951 982 985 988 1022 1124 1138 1184 1189 1202 1213 1223 1267 1284 1306 1322 1338 1359 1360 1393 1393 1411 1412 1415 1420 1423 1431 1433 1435 1444 1455 1482 2454 2725 2803 2809 2835 2854 2879 2883 2908 2912 2943 2945 2963 2973 2983 2983 2988 2990 2991 2996 3023", "structure_Å": "Mo1 0.00 0.00 1.92; C2 -2.48 -1.78 1.97; H3 -2.14 -1.14 2.81; H4 -2.36 -2.82 2.33; H5 -3.61 -1.57 2.05; C6 3.01 -3.13 3.39; H7 3.49 -2.20 3.06; H8 3.03 -3.17 4.49; H9 3.60 -3.98 3.00; C10 1.56 -3.20 2.88; C11 0.77 -2.03 3.46; H12 0.53 -2.14 4.53; H13 1.38 -1.10 3.35; H14 -0.20 -1.99 2.91; C15 0.92 -4.52 3.33; H16 1.46 -5.38 2.91; H17 -0.13 -4.58 3.00; H18 0.94 -4.60 4.43; N19 1.54 -3.10 1.40; C20 0.32 3.71 3.28; H21 0.28 4.57 2.58; H22 0.15 4.10 4.30; H23 1.33 3.28 3.24; C24 -0.74 2.67 2.93; C25 -2.13 3.32 2.95; H26 -2.92 2.59 2.71; H27 -2.17 4.18 2.24; H28 -2.34 3.76 3.94; C29 -0.73 1.56 3.99; H30 -1.10 1.95 4.96; H31 -1.43 0.74 3.73; H32 0.29 1.18 4.18; N33 -0.49 2.08 1.55; Cl34 2.52 1.01 2.35; Mo(s) -1.04 -1.34 0.10; Mo(s) -1.85 1.29 0.10; Mo(s) 1.75 -1.38 0.14; Mo(s) 1.01 1.30 0.07; Mo(s) -3.70 -1.27 0.03; Mo(s) 0.06 -3.90 0.08; Mo(s) 2.83 -3.95 0.04; Mo(s) -0.01 3.78 0.04; Mo(s) 3.68 1.18 0.06"}}, "notes": ["Whatever has over nine atoms other than H is in a wider cell than the rest. Each energy is taken against its own cell's clean slab.", "Past the top further bonds part, to give Mo((CH3)3CN)2* + CH3* + Cl*, so the path doesn't end at the equation's products, and any backward rate follows only from detailed balance."], "doubts": ["Some of these results are doubtful; see the notes after them."], "notes_on_the_results": {"doubts": ["Mo((CH3)3CN)2(CH3)Cl* has a ligand that touches its Mo only by another atom than the usual N, which is 3.48 Å away."]}, "run_times": ["a search for a fragment's poses with the learned potential PET-MAD (134 atoms): 2,436 s on 16 vCPUs (Intel Xeon).", "a search for a step's saddles with the learned potential PET-MAD (134 atoms): 1,332 s on 16 vCPUs (AMD EPYC).", "rev-vdW-DF2 search for a saddle and its ends in our DFT code, with the learned potential PET-MAD choosing the steps, 2 runs (134 atoms): 1,830 to 2,558 s each on 16 vCPUs (AMD EPYC, Intel Xeon).", "rev-vdW-DF2 relaxation of a slab in our DFT code (100 atoms): 112 s on 16 vCPUs (AMD EPYC).", "rev-vdW-DF2 single point on a slab in our DFT code, with a search for lower electronic states, 3 runs (100 to 134 atoms): 64 to 766 s each on 16 vCPUs (AMD EPYC).", "r²SCAN+rVV10 single point on a slab in our DFT code, with a search for lower electronic states, 2 runs (100 to 134 atoms): 253 to 304 s each on 16 vCPUs (AMD EPYC).", "optB88-vdW single point on a slab in our DFT code, with a search for lower electronic states, 2 runs (100 to 134 atoms): 78 to 177 s each on 16 vCPUs (AMD EPYC).", "RPBE single point on a slab in our DFT code, with a search for lower electronic states, 2 runs (100 to 134 atoms): 63 to 161 s each on 16 vCPUs (AMD EPYC, Intel Xeon).", "searches for saddles and their ends with a learned potential, and not DFT (134 atoms): 41 s on one shared H100.", "rev-vdW-DF2 force constants of an adsorbate by finite differences in our DFT code, 6 runs (134 atoms): 1,171 to 2,945 s each on 16 vCPUs (AMD EPYC, Intel Xeon)."]}